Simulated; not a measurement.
{"formula": "Fe2NiPt6", "space_group": "Fmmm", "property": "Bader charges", "method": {"name": "r²SCAN, with Bader's analysis of the density", "program": "our DFT code", "known_error": "In our tests on over 100 crystals, our DFT code's and VASP's mean charges of an element differed by 0.01 e in the median, and by about 0.3 e at most, in perchlorates, where our DFT code's match a calculation with all the electrons."}, "notes": ["A Bader charge is not an oxidation state: in a salt it's usually smaller, and in an alloy it also counts how the atoms share the space.", "Our own script averages the atoms' charges, and gives any maximum of the density on a bond between two like atoms of a non-metal or metalloid to those atoms.", "Electrons between the atoms, as in an electride, count as an atom's unless the density has a maximum there.", "The values leave out spin–orbit coupling.", "The remaining notes are on the crystal's structure and ground state.", "r²SCAN puts the magnetic metals Cr, Fe and Co too low in energy beside many of their compounds, so one that has been made can seem unstable, most of all where that element is among its competing phases.", "r²SCAN can give a metal moments that are too large, or that the real one lacks, and can choose the wrong order."], "values": {"mean_charges_e": {"Fe": 0.97, "Ni": 0.35, "Pt": -0.38}, "mean_basin_volumes_Å3": {"Fe": 9.3, "Ni": 10.0, "Pt": 16.6}}, "structure": {"cell": {"a": 3.894, "b": 11.232, "c": 11.704}, "sites": [["Fe", "8i", 0, 0, 0.3412], ["Ni", "4a", 0, 0, 0], ["Pt", "8h", 0, 0.3406, 0], ["Pt", "16m", 0, 0.1546, 0.1678]], "relaxed_in": "r²SCAN", "starting_structure": "a calculated one from the Alexandria database"}, "ground_state": {"method": "r²SCAN", "program": "our DFT code", "energy_above_hull_meV_per_atom": 1, "magnetic_order": "ferromagnetic"}, "run_times": {"this_property": ["Our DFT code, r²SCAN single point with Bader charges (9 atoms, 648 k-points, spin-polarised): 46 s on 16 vCPUs (AMD EPYC)."]}}